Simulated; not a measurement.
{"formula": "La2Ag5Al5", "space_group": "Pmmm", "property": "optical response and colour of a metal", "method": {"name": "r²SCAN", "program": "dft", "known_error": "In our tests on 21 metals, its reflectance near 633 nm missed the measured one by 4 percentage points in the median, but by 19 to 28 in copper, TiN and AuAl₂, and in an earlier test by 38 in VN."}, "notes": ["The spectrum is that of independent particles, without local fields or spin–orbit coupling. The free electrons' damping isn't calculated, but taken as 0.1 eV. The transitions between bands are smeared by 0.1 eV, and their lifetimes, which would smooth peaks and dips, are left out.", "A reflectance is a flat surface's at normal incidence, and the colour is that of its mirror reflection in daylight. They and ε are means over polarisations. The film is free-standing and has that mean ε, and the sunlight is AM1.5G. The sphere is far smaller than the wavelength, and a value for a range is a mean over photon energy.", "r²SCAN puts the filled d bands of Ag too high, so any transitions from them begin too low, in a true metal by some tenths of an eV. r²SCAN misplaces the f levels of La, so the transitions from or to them are unreliable.", "The lowest plasmon is taken as the first energy at which ε₁ rises through zero with an ε₂ under 2, or under 5 if that zero is sharp. The strongest peak of energy loss can lie far higher. Over 8 eV ε₁ often grazes zero, so the plasmon can be many eV wide, and another zero could have counted. Its energy hasn't been tested against measurement."], "values": {"unscreened_plasma_energy_of_free_electrons_eV": 4.49, "least_unscreened_plasma_energy_over_polarisations_eV": 4.07, "polarisation_of_plasmon_and_onset": "along b", "lowest_plasmon_eV": 11.92, "interband_onset_eV": null, "reflectance_percent": {"450 nm": 57, "550 nm": 57, "633 nm": 58, "650 nm": 58}, "permittivity_at_633_nm": {"ε1": -1.6, "ε2": 24}, "interband_ε2": {"0.5 eV": 34, "0.75 eV": 18, "1 eV": 16, "1.25 eV": 19, "1.5 eV": 25, "2 eV": 23, "3 eV": 13, "5 eV": 6.7}, "plasmonic_quality_−ε1/ε2_at_633_nm": 0.07, "colour_CIELAB": {"L*": 80, "a*": 0, "b*": 0, "C*": 0}, "sunlight_absorbed_by_an_opaque_piece_percent": 42, "daylight_through_a_10_nm_film_percent": 21, "width_of_hyperbolic_range_eV": 0.0, "absorption_of_a_small_sphere_in_water_um2_per_um3": {"400 to 700 nm": 15, "700 to 1350 nm": 5.6}, "mean_interband_ε2_from_800_to_2500_nm": 20}, "structure": {"cell": {"a": 4.431, "b": 5.544, "c": 9.767}, "sites": [["La", "1a", 0, 0, 0], ["La", "1g", 0, 0.5, 0.5], ["Ag", "1d", 0.5, 0, 0.5], ["Ag", "2q", 0, 0, 0.3217], ["Ag", "2r", 0, 0.5, 0.1667], ["Al", "1f", 0.5, 0.5, 0], ["Al", "4v", 0.5, 0.2518, 0.2543]], "relaxed_in": "r²SCAN", "starting_structure": "a calculated one from the Alexandria database"}, "ground_state": {"method": "r²SCAN", "program": "dft", "energy_above_hull_meV_per_atom": 0, "magnetic_order": "none"}, "notes_on_the_results": {"notes": ["The free electrons' plasma energy is 4.49 eV (4.7 along a, 4.7 along b and 4.1 along c). The plasmon is given for light polarised along b, where the crystal conducts best. That polarisation's ε₁ first rises through zero at 1.29 eV, but with an ε₂ of 21 that is too damped to count as a plasmon. The lowest zero that is sharp, or has little loss, is the plasmon at 11.92 eV.", "Up to 8 eV, the mean ε₂ of the transitions between bands has a local peak of 27 at 1.6 eV. For light polarised along b, the ε₂ of the transitions between bands is already over 1 at 0.3 eV, the lowest energy that is looked at, so no onset is given. A clear window, in which it stays under 1 just above the plasmon, is looked for only where the plasmon lies under 5 eV.", "At 633 nm, by axis, ε is 0.75 + 25i along a, −3.9 + 22i along b and −1.5 + 25i along c.", "The absorption of a small sphere of it in water has no strong, clear peak between 0.5 and 5 eV, but rises to 80 μm² per μm³ by 5 eV. The sphere's plasmon needs ε₁ near −3.5 and a small ε₂.", "From 1.64 eV to 2.27 eV, ε₁ is negative for one polarisation and positive for another, and that is the widest of several such stretches. But to count as hyperbolic it has to be larger in size than ε₂ in both, and no such range is 0.05 eV wide. Within that stretch it comes nearest at 1.87 eV, where ε is 3.5 + 26i along a, −3.1 + 23i along b and 0.45 + 26i along c."]}, "run_times": {"this_property": ["r²SCAN single point with independent-particle optics (12 atoms, 252 k-points, 93 empty bands, k·p interpolation between the k-points): 61 min on 4 vCPUs (AMD EPYC)."]}}